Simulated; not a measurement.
{"formula": "Ag12TeO7", "space_group": "R-3", "property": "band gap", "method": {"name": "HSE06, without phonons or spin–orbit coupling, but for the values that name the coupling", "program": "dft", "known_error": "In our tests HSE06 closed several narrow gaps, of up to 0.3 eV, and an optical one of 0.75 eV. A zero can also be false where the real crystal has a lower symmetry."}, "notes": ["The calculation keeps the crystal's symmetry, so it could miss a gap that needs orbitals or charges to order, or atoms to pair."], "structure": {"cell": {"a": 11.413, "c": 7.824}, "sites": [["Ag", "18f", 0.0142, 0.4059, 0.6908], ["Ag", "18f", 0.072, 0.8735, 0.3549], ["Te", "3a", 0, 0, 0], ["O", "3b", 0, 0, 0.5], ["O", "18f", 0.0711, 0.9087, 0.8593]], "relaxed_in": "r²SCAN", "starting_structure": "a calculated one from the Alexandria database"}, "values": {"band_gap_eV": 0.0, "band_gap_with_spin_orbit_eV": 0.0}, "ground_state": {"method": "r²SCAN", "program": "dft", "energy_above_hull_meV_per_atom": 61, "band_gap_eV": 0.0, "band_gap_with_spin_orbit_eV": 0.0, "magnetic_order": "none"}, "notes_on_the_results": {"notes": ["When HSE06 is made self-consistent with spin–orbit coupling, there is still no gap."]}, "run_times": {"this_property": ["HSE06 single point with band energies (20 atoms, 4×4×4 k-mesh, bands at 5 k-points): 60 s on 16 vCPUs (AMD EPYC 9R45).", "HSE06 single point (20 atoms, 4×4×4 k-mesh): 27 s on 16 vCPUs (AMD EPYC).", "r²SCAN+SOC single point with band energies (20 atoms, 5×5×5 k-mesh, with a search for the band edges over many further k-points): 30 s on 16 vCPUs (AMD EPYC).", "HSE06+SOC single point with band energies (20 atoms, 4×4×4 k-mesh, bands at 2 k-points): 19 min on 16 vCPUs (Intel Xeon).", "Together these used 5.6 vCPU-hours."]}}